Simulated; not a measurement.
{"formula": "Ca4Au5Si2", "space_group": "P2/m", "property": "plasma frequency and Fermi velocity", "method": {"name": "r²SCAN", "program": "The DFT code and BoltzTraP2 26.3.1", "known_error": "In our tests on 28 metals, its plasma frequencies missed the measured ones by 13% in the median and were mostly too high, most of all in the magnets Fe and FeSn, at 1.7 and 2.6 times the measured."}, "notes": ["BoltzTraP2 interpolated the bands from 1656 irreducible k-points. The sums over the Fermi surface are at 300 K, without spin–orbit coupling. The plasma frequency is Drude's, unscreened. All electrons are taken to have one mean free path λ, which isn't calculated. Correlations that make electrons heavier are left out."], "structure": {"cell": {"a": 7.071, "b": 4.156, "c": 8.354, "beta": 88.91}, "sites": [["Ca", "2m", 0.2413, 0, 0.3955], ["Ca", "2m", 0.2807, 0, 0.8728], ["Au", "1b", 0, 0.5, 0], ["Au", "2n", 0.0804, 0.5, 0.6563], ["Au", "2n", 0.3564, 0.5, 0.1399], ["Si", "2n", 0.4323, 0.5, 0.6262]], "relaxed_in": "r²SCAN", "starting_structure": "a calculated one from the Alexandria database"}, "values": {"plasma_frequency_eV": 3.67, "rms_fermi_velocity_1e5_m_per_s": 5.53, "resistivity_times_mean_free_path_1e-16_ohm_m2": 22.1, "lowest_plasma_frequency_eV": 3.17, "highest_plasma_frequency_eV": 4.0, "resistivity_times_mean_free_path_along_best_axis_1e-16_ohm_m2": 20.0, "resistivity_times_mean_free_path_along_worst_axis_1e-16_ohm_m2": 27.7}, "ground_state": {"method": "r²SCAN", "program": "dft", "energy_above_hull_meV_per_atom": 85, "magnetic_order": "none"}, "notes_on_the_results": {"notes": ["The plasma frequency is 4.00 eV at 6° from c, 3.80 along b and 3.17 at 6° from the normal to the bc plane, with a root mean square of 3.67. On their own k-mesh, these sums have 0.38 states per eV and atom at the Fermi level.", "The resistivity times λ is 20.0 × 10⁻¹⁶ Ω m² along b, 20.1 at 7° from c and 27.7 at 7° from the normal to the bc plane, with a harmonic mean of 22.1."]}, "run_times": {"this_property": ["r²SCAN single point with band energies, 8 runs (11 atoms, 192 k-points): from 11 s (bands at 95 k-points) to 66 s (bands at 828 k-points) on 16 vCPUs, summing to 3.6 min.", "BoltzTraP2, band interpolation and Boltzmann transport, 4 runs (11 atoms, 6 bands): from 4 s (95 irreducible k-points) to 17 s (1,656 irreducible k-points) on 4 vCPUs (AMD EPYC), summing to 32 s.", "Together these used 59 vCPU-minutes."]}}